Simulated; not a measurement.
{"defect": "a vacancy of O", "place": "9.7 Å from the electrode's outer plane at interface 1, in the amorphous HfO₂", "stack": "amorphous HfO₂ between TiN(001) electrodes with 5.2 more O per nm²", "series": ["A vacancy of O, in a stack of amorphous HfO₂ between TiN(001) electrodes with 5.2 more O per nm², by its depth", "A vacancy of O in the middle of the oxide, for amorphous HfO₂ between electrodes, by the electrode"], "model": "The clean cell has 301 atoms and an area of 116 Å², with sides of 10.8 and 10.8 Å. It repeats the electrode and the oxide with no vacuum, so it's a shorted capacitor with two interfaces, whose outer planes of metal are 20.0 Å apart. The electrode is 5 atomic planes of rock-salt TiN(001). It has r²SCAN's lattice. The oxide has 6 O atoms beyond its formula for each interface. So thin a glass lies partly in layers along the electrodes. In r²SCAN this glass's bands lie about 0.3 eV higher in its middle than near its faces, which a charged defect feels, and which the given edges average out. The learned potential PET-MAD melted the oxide and cooled it over 19 ps to its bulk's density, with springs that kept the electrode whole and the layers from mixing. r²SCAN took the lowest of 3 such stacks, tried 14 local disturbances on it (none of the last round lowered it by over 0.06 eV), and relaxed its atoms and period. It is one model, and a real interface has many structures. A barrier comes from a straight line through the oxide's inner potentials, extended towards the metal, though in a glass they can bend. ", "method": "Plane-wave PAW DFT, with waves that fade out about a cutoff of 510 eV and end at 561, a shifted 2×2×1 k-mesh and 0.2 eV of Gaussian smearing, extrapolated to none. The meta-GGA r²SCAN and the screened hybrid HSE06 each relaxed all the atoms, and the meta-GGA LAK is a single point on r²SCAN's structures. Each functional's last run had a search for lower electronic states, and a free spin unless a note says otherwise. A hybrid gives the oxide the widest gap of these, and is the least suited to the metal. The learned potential PET-MAD relaxed 11 starts at this site. r²SCAN relaxed 3 of the resulting forms and the unrelaxed site, and then the lowest with its ions moved as for a higher and a lower charge. HSE06 began from r²SCAN's lowest, from any near rival of another charge, from the unrelaxed site, and with those moves if a level lay near the Fermi level. Before r²SCAN's lowest form was chosen, another learned potential relaxed 64 distortions of the best so far, and r²SCAN relaxed 1 of the new forms that it gave. The lattice is the clean stack's. Every formation energy includes r²SCAN's step to a 4×4×1 mesh, which is +0.13 eV. The oxide's band edges are its bulk's in the same functional, lined up by the potential at its inner atoms. A glass's lie in the tails of its bands. The cell is neutral, so any charge on the defect comes from the electrodes, whose Fermi level sets it. Every value is for this cell's 8.6 × 10¹³ defects per cm², with no correction to a lone defect. Inside the oxide that density favours smaller charges, lowers a positive defect's levels and raises a negative one's. No value has vibrations or temperature.", "known_errors": "Against 10 measured barriers for electrons, in stacks with stoichiometric interfaces, HSE06 was 1.34 eV off on average (42% of their size), mostly too low. That failed our check, as it did no better between like cases than predicting no change. Against 8 measured barriers for electrons, in stacks with oxidised interfaces, HSE06 was 0.80 eV off on average (25% of their size), mostly too low. That failed our check, as it did no better between like cases than predicting no change. A defect's shift of the barrier had the measured sign in 9 of 9 cases in HSE06, as a median over sites, though 7 of those medians were under 0.1 eV. No formation energy or size of a shift was checked. Where this model's barriers differ from a real gate's, a defect inside the oxide can take another charge there, and its energy differs by about its charge times that. In r²SCAN, doubling the cell's area (at one k-point) lowered the formation energies of charged defects inside the oxide by 0.07 to 0.21 eV in HfO₂ (four cases, averaging 3.5% of their mean size) and by 0.4 to 0.5 eV in SiO₂ (three, 23%). It moved two in amorphous Al₂O₃ by −0.1 and +0.7 eV, the second of which had rebuilt the small cell's glass, and two at an interface by up to 0.06 eV. A harder search, from other random starts, agreed within 0.02 eV in 22 of 23 sampled cases, and lowered one O vacancy in a glass by 1.4 eV (23%). Both used only PET-MAD. Further starts from another learned potential lowered 5 of 50 cases by over 0.1 eV, by a median of 0.4 eV (19%) and up to 4.8, and the method says whether this case had those. No search annealed, so a lower form can still be missed, above all in a glass.", "notes": ["It's only metastable here: a relaxation in which the vacancy hopped or its surroundings rebonded gave a lower formation energy, of about 2.03 eV in r²SCAN.", "In HSE06 and r²SCAN the bonding also changed over 5 Å from the defect (Hf211–O253, O252–Hf262 and Hf168–O259), which is particular to this model, and the bands' shifts include that dipole.", "By a continuum model that is good to about a factor of two, with a charge of +2 its periodic copies raise the formation energy by roughly 0.2 eV, against a lone defect's between the same electrodes."], "conventions": "A formation energy exchanges atoms with O₂ molecules. Edges and peaks count from the Fermi level, and the near atoms' places from the defect, with z rising through the oxide from interface 1 to 2. The barrier runs from the Fermi level to the oxide's conduction edge, and HSE06's is for its own relaxed stack. The bands' shift fades towards a far electrode because the two are shorted. A peak is one in the density of Kohn–Sham states on the oxide's atoms near the defect, between −5 and +2.8 eV, and isn't a charge transition level. An orbital of both spins that lay wholly on those atoms would count as two states. The defect's charge state counts from the clean site, and is inferred from the count of electrons, the spin and the electrode's gain of Bader electrons, where those agree. Other charge states are given if they were found within 0.7 eV in r²SCAN, or 0.35 in HSE06. The electrode's gain is a tenth to four fifths of the charge, since the oxide's polarisation offsets part of it, and its outer layer can take part. The energy of moving this site's O atom elsewhere is the vacancy's formation energy plus that of the O in its new place, in a separate cell with r²SCAN's structure, so the two don't interact. A negative scavenging energy means that the electrode's interior would take it. An O that is added at the interface often takes another's site and pushes that one along it or into the oxide, so its energy depends on this model's structure.", "the_site_in_the_clean_stack_in_r²SCAN": [{"atom": "O242", "bonds_angstrom": ["Hf 2.00", "Hf 2.16", "Hf 2.30", "Hf 2.33"], "bader_charge": -1.33}], "formation_energy_eV": {"HSE06": 3.2, "LAK": 3.47, "r²SCAN": 3.4}, "inferred_charge_state": {"HSE06": "+2", "LAK": "+2", "r²SCAN": "+2"}, "scavenging_energies_eV": {"on an inner site of the electrode's N, which is pushed towards the interface or into it": {"HSE06": 3.87, "LAK": 4.1, "r²SCAN": 3.89}}, "moving_its_O_to_the_nearer_interface_eV": {"HSE06": 1.65, "LAK": 1.67, "r²SCAN": 1.57}, "agreement_of_the_functionals": {"formation_energy": "the same sign in all, with a spread of 0.27 eV, or 8% of its mean size"}, "relaxed_structure": {"HSE06": {"bonds_angstrom": {"Hf267": {"O197": 1.97, "O244": 2.06, "O290": 2.08, "O292": 2.12, "O190": 2.2, "O257": 2.22}, "Hf144": {"O172": 2.0, "O231": 2.05, "O285": 2.06, "O174": 2.2, "O158": 2.21, "O155": 2.26, "O162": 2.32}, "Hf240": {"O250": 2.07, "O148": 2.11, "O172": 2.15, "O178": 2.18, "O155": 2.18, "O234": 2.23, "O241": 2.31}, "Hf195": {"O229": 2.07, "O148": 2.09, "O190": 2.1, "O155": 2.21, "O231": 2.23, "O249": 2.27, "O243": 2.52}}, "distances_across_the_vacancy_angstrom": {"Hf240–Hf195": {"now": 3.37, "clean": 3.15}, "Hf144–Hf195": {"now": 3.43, "clean": 3.29}, "Hf267–Hf195": {"now": 3.94, "clean": 3.3}, "Hf144–Hf240": {"now": 3.41, "clean": 3.33}, "Hf267–Hf240": {"now": 4.69, "clean": 3.85}, "Hf267–Hf144": {"now": 4.62, "clean": 3.88}}, "new_bonds_between_host_atoms_angstrom": {"Hf195–O249": 2.27, "Hf267–O292": 2.12}, "broken_bonds_angstrom": {"Hf139–O172": 3.56, "O151–Hf204": 3.13, "O172–Hf254": 3.2, "Hf211–O253": 2.91, "O252–Hf262": 2.92}, "largest_move_of_a_host_atom_angstrom": {"within 5 Å": 1.03, "beyond": 0.28}, "near_atoms_angstrom": {"O172": [-1.05, -0.83, 0.71], "O148": [-0.24, 2.14, -0.13], "Hf144": [0.69, -1.36, 1.55], "O155": [0.42, 0.82, 2.08], "Hf240": [-1.55, 1.19, 1.22], "Hf195": [1.69, 1.76, 0.55], "O231": [2.36, -0.33, 0.96], "O190": [1.94, 0.97, -1.38], "O257": [-0.8, -1.52, -2.09], "O234": [-2.69, 0.56, -0.59], "O158": [1.07, -2.65, -0.21], "Hf267": [0.53, 0.1, -2.83], "Hf245": [-2.48, -1.42, -0.76], "O197": [1.92, -1.28, -2.62], "O290": [0.05, 2.12, -2.95], "O285": [0.53, -1.36, 3.6], "O198": [-1.8, -3.44, -0.44], "O250": [-1.28, 2.98, 2.23], "O162": [-0.09, -3.51, 1.98], "O241": [-2.67, 0.26, 3.01], "O244": [-1.23, 0.15, -3.89], "O174": [2.25, -2.78, 2.18], "O178": [-3.51, 2.14, 1.08], "O249": [2.65, 3.35, -0.76], "O229": [3.31, 2.27, 1.73], "O243": [1.23, 4.03, 1.55], "O292": [1.47, 0.04, -4.73]}}, "r²SCAN": {"bonds_angstrom": {"Hf267": {"O197": 1.97, "O244": 2.06, "O290": 2.09, "O292": 2.12, "O190": 2.19, "O257": 2.22}, "Hf144": {"O172": 1.99, "O231": 2.05, "O285": 2.06, "O158": 2.2, "O174": 2.21, "O155": 2.26, "O162": 2.32}, "Hf240": {"O250": 2.07, "O148": 2.11, "O172": 2.15, "O178": 2.17, "O155": 2.2, "O234": 2.22, "O241": 2.28}, "Hf195": {"O229": 2.06, "O148": 2.09, "O190": 2.1, "O155": 2.21, "O249": 2.26, "O231": 2.27, "O243": 2.43}}, "distances_across_the_vacancy_angstrom": {"Hf240–Hf195": {"now": 3.37, "clean": 3.16}, "Hf267–Hf195": {"now": 3.92, "clean": 3.3}, "Hf144–Hf195": {"now": 3.45, "clean": 3.31}, "Hf144–Hf240": {"now": 3.42, "clean": 3.31}, "Hf267–Hf240": {"now": 4.65, "clean": 3.83}, "Hf267–Hf144": {"now": 4.59, "clean": 3.87}}, "new_bonds_between_host_atoms_angstrom": {"Hf168–O259": 2.68, "Hf195–O249": 2.26, "Hf267–O292": 2.12}, "broken_bonds_angstrom": {"Hf139–O172": 3.56, "O151–Hf204": 3.13, "O172–Hf254": 3.2, "Hf211–O253": 2.93, "O252–Hf262": 2.84}, "largest_move_of_a_host_atom_angstrom": {"within 5 Å": 1.04, "beyond": 0.31}}}, "other_minima_without_the_electronic_search": {"HSE06": [{"eV_higher": 0.07}], "r²SCAN": [{"eV_higher": 0.12}]}, "electrons": {"HSE06": {"oxide_edges_nearest_the_defect_in_the_clean_stack_eV": {"valence": -2.76, "conduction": 2.8}, "those_edges_as_the_layer_of_defects_shifts_them_eV": {"valence": -3.32, "conduction": 2.24}, "peaks_that_it_adds_in_that_gap": "none found", "bader_electrons_gained_by_the_electrode": 0.73, "bader_charges": {"Hf267": 2.75, "Hf144": 2.71, "Hf240": 2.79, "Hf195": 2.78}, "their_changes_from_the_clean_stack": {"Hf267": -0.01, "Hf144": -0.03, "Hf240": 0.01, "Hf195": 0.01}, "spin_on_the_near_atoms_muB": 0.0, "shift_of_the_oxide's_bands_eV_by_distance_from_that_interface": {"4 Å": -0.33, "7 Å": -0.45, "10 Å": -0.53, "13 Å": -0.46, "16 Å": -0.27}}, "LAK": {"oxide_edges_nearest_the_defect_in_the_clean_stack_eV": {"valence": -2.04, "conduction": 2.55}, "those_edges_as_the_layer_of_defects_shifts_them_eV": {"valence": -2.56, "conduction": 2.02}, "peaks_that_it_adds_in_that_gap": "none found", "bader_electrons_gained_by_the_electrode": 0.67, "bader_charges": {"Hf267": 2.75, "Hf144": 2.71, "Hf240": 2.79, "Hf195": 2.78}, "their_changes_from_the_clean_stack": {"Hf267": 0.0, "Hf144": -0.03, "Hf240": 0.01, "Hf195": 0.02}, "spin_on_the_near_atoms_muB": 0.0, "shift_of_the_oxide's_bands_eV_by_distance_from_that_interface": {"4 Å": -0.29, "7 Å": -0.41, "10 Å": -0.48, "13 Å": -0.44, "16 Å": -0.26}}, "r²SCAN": {"oxide_edges_nearest_the_defect_in_the_clean_stack_eV": {"valence": -1.96, "conduction": 2.49}, "those_edges_as_the_layer_of_defects_shifts_them_eV": {"valence": -2.47, "conduction": 1.98}, "peaks_that_it_adds_in_that_gap": "none found", "bader_electrons_gained_by_the_electrode": 0.65, "bader_charges": {"Hf267": 2.7, "Hf144": 2.66, "Hf240": 2.74, "Hf195": 2.73}, "their_changes_from_the_clean_stack": {"Hf267": -0.01, "Hf144": -0.03, "Hf240": 0.01, "Hf195": 0.02}, "spin_on_the_near_atoms_muB": 0.0, "shift_of_the_oxide's_bands_eV_by_distance_from_that_interface": {"4 Å": -0.28, "7 Å": -0.4, "10 Å": -0.47, "13 Å": -0.42, "16 Å": -0.25}}}, "run_times": ["search of the defect's forms with the learned potential PET-MAD, 5 runs (300 to 302 atoms): 137 to 512 s each on 16 vCPUs (AMD EPYC, Intel Xeon).", "relaxation with r²SCAN, 22 runs (300 to 302 atoms): 154 to 870 s each on 16 vCPUs (AMD EPYC, Intel Xeon).", "single point with r²SCAN, 13 runs (300 to 302 atoms): 286 to 1,299 s each on 32 vCPUs (AMD EPYC, Intel Xeon).", "relaxation with r²SCAN, 7 runs (300 atoms): 441 to 1,788 s each on 32 vCPUs (AMD EPYC).", "relaxations with a learned potential, and not DFT, 5 runs (300 to 302 atoms): 12 to 20 s each on one shared H100.", "single point with HSE06, 7 runs (300 to 302 atoms): 208 to 475 s each on one H200.", "relaxation with HSE06, 5 runs (300 to 301 atoms): 49 to 200 s each on one H200.", "single point with LAK, 7 runs (300 to 302 atoms): 704 to 1,753 s each on 32 vCPUs (AMD EPYC, Intel Xeon).", "survey of an interstitial's places with the learned potential PET-MAD, 2 runs (302 atoms): 104 to 164 s each on 16 vCPUs (Intel Xeon).", "single point with PBEsol, 5 runs (300 to 302 atoms): 631 to 1,056 s each on 32 vCPUs (AMD EPYC).", "single point with HSE06 (302 atoms): 306 s on one H100."]}